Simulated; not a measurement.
{"formula": "La3RhPd", "space_group": "P2_1/c", "property": "orbital make-up of the electronic states", "method": {"name": "r²SCAN, with Löwdin's projections of the states", "program": "our DFT code", "known_error": "In our tests on 61 crystals, our DFT code and VASP agreed within 0.05 eV on a centre and 1 point on a share nine times in ten, but another choice of orbitals often changes a share by 10 to 60% of itself, and typically moves a centre by 0.1 eV, or by 0.3 for an early metal's d and 0.7 for a metal's p."}, "notes": ["Our DFT code projects the states on free atoms' orbitals, made orthogonal by Löwdin's method, and our own script averages over energy, so counts and shares are approximate.", "A shell's centre is the mean energy of the middle 80% of its filled states, over all its element's atoms, and its marks are the means around their 10% and 90% points. Its count includes its share of the bonds, so a formally empty shell has one too.", "Energies are from the Fermi level, and states are counted down to −12 eV, or −17 for La 5d. A shell may have gaps between its marks, so its centre is a mean and needn't be a level. Weight in a distant band can pull a mark far out, and the centre too.", "Densities of states are of both spins, and are converged to about 5%, except beside narrow peaks and in dips. Those at the Fermi level are averaged over about 0.1 eV, so beside a steep edge they take in its tail.", "The rest of the states lies in shells that aren't named, such as most elements' outer s, or in no orbital, as between the atoms. Most metals' empty p shells aren't projected on, so their neighbours' counts and shares take in part of that weight.", "The d shell of La is wide enough to take in part of the neighbours' states, so its weight in the filled states and at the Fermi level can be too high.", "The f shell of La is empty in the free atom, so its count is mixed in from other states, and its weight in the filled states and at the Fermi level depends much on the projection."], "values": {"filled_shells": {"La 5d": {"electrons_per_atom": 2.1, "centre_eV": -1.84, "lower_mark_eV": -3.7, "upper_mark_eV": -0.2}, "La 4f": {"electrons_per_atom": 0.2, "centre_eV": -2.01, "lower_mark_eV": -3.6, "upper_mark_eV": -0.2}, "Rh 4d": {"electrons_per_atom": 8.3, "centre_eV": -2.52, "lower_mark_eV": -3.1, "upper_mark_eV": -1.8}, "Pd 4d": {"electrons_per_atom": 9.2, "centre_eV": -3.57, "lower_mark_eV": -4.1, "upper_mark_eV": -2.9}}, "states_at_the_fermi_level_per_eV_per_atom": 0.84, "mean_states_per_eV_per_atom_in_ranges_from_the_fermi_level": {"−1.5 to 0 eV": 0.59, "−0.3 to 0 eV": 0.81, "0 to 0.3 eV": 0.9, "0 to 1.5 eV": 1.22}, "shares_at_the_fermi_level_percent": {"La 5d": 71, "La 4f": 6, "Rh 4d": 5, "Pd 4d": 2, "the rest": 16}, "states_at_the_fermi_level_per_eV_per_atom_of_its_element": {"La 5d": 0.99, "La 4f": 0.083, "Rh 4d": 0.21, "Pd 4d": 0.099}}, "structure": {"cell": {"a": 9.008, "b": 7.694, "c": 8.524, "beta": 105.3}, "sites": [["La", "4e", 0.0699, 0.0028, 0.2242], ["La", "4e", 0.3084, 0.1514, 0.6189], ["La", "4e", 0.3562, 0.6902, 0.5111], ["Rh", "4e", 0.403, 0.0353, 0.3127], ["Pd", "4e", 0.0491, 0.6852, 0.0206]], "relaxed_in": "r²SCAN", "starting_structure": "a calculated one from the Alexandria database"}, "ground_state": {"method": "r²SCAN", "program": "our DFT code", "energy_above_hull_meV_per_atom": 28, "magnetic_order": "none"}, "notes_on_the_results": {"notes": ["Within 1.5 eV of the Fermi level the density of states, per eV and atom and averaged over about 0.1 eV, is highest (1.81) at +1.45 eV. Within 1.5 eV of the Fermi level it is lowest (0.17) at −1.25 eV."]}, "run_times": {"this_property": ["Our DFT code, r²SCAN single point with density of states (20 atoms, 100 k-points, 576-point k-mesh for the density of states): 4.6 min on 16 vCPUs (Intel Xeon)."]}}